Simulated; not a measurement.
{"formula": "BaPuTiO6", "space_group": "P-31c", "property": "magnetic ground state among collinear orders", "method": {"name": "r²SCAN", "program": "dft", "known_error": "On compounds of Ce, Yb and the actinides in our tests, it told rightly whether a magnet has a net moment or is an antiferromagnet in 29 of 41, and gave moments to 30 of 43 that have no magnetic order."}, "notes": ["The moments are spins alone, and a site's is that within a sphere whose radius is about 0.4 of its atom's shortest bond.", "The values with spin–orbit coupling rest on a further run, with no atom moved and the spins started along c. All the others leave it out. A small change in an actinide's spin doesn't show that the coupling matters little.", "A partly filled 5f shell has several states in r²SCAN, and a calculation can end in one that is up to 0.1 eV per atom above the lowest, with another gap and another ranking of the magnetic orders.", "The moments on plutonium are the spins alone, without the orbital moment, which opposes the spin and is usually as large or larger. The real moments on plutonium, and their order, may be quite different, or they may vanish.", "r²SCAN puts the filled 5f levels of plutonium too high and the empty ones too low, so the real gap may be much wider than r²SCAN's, as it was by 1.5 to 2 eV in our tests of three dioxides.", "The ground state's two gaps alone don't show whether spin–orbit coupling has inverted the bands.", "With spin–orbit coupling a gap in r²SCAN is usually too narrow, unless the bands are inverted, so it needn't be nearer the real one than the gap without."], "caution": "Some of these results are doubtful; see the notes after them.", "values": {"magnetic_order": "ferromagnetic", "kind_of_order_is_decided_in_this_method": false, "net_moment_μB_per_formula_unit": 2.0, "magnetisation_T": 0.16, "site_moments_μB": {"Pu": 2.04, "O": -0.07}, "with_spin_orbit": {"sizes_of_spin_moments_μB": {"Pu": 1.84}, "net_spin_moment_μB_per_formula_unit": 1.81}, "without_it_on_the_same_k_points": {"sizes_of_spin_moments_μB": {"Pu": 2.04}, "net_spin_moment_μB_per_formula_unit": 2.0}, "list_of_orders": [{"order": "parallel spins", "energy_meV_per_magnetic_atom": 0}, {"order": "spins opposed in none of the Pu–Pu pairs at 5.42 Å and half at 6.48 Å", "energy_meV_per_magnetic_atom": 0.1}, {"order": "spins opposed in none of the Pu–Pu pairs at 5.42 Å and all at 6.48 Å", "energy_meV_per_magnetic_atom": 0.3}, {"order": "spins opposed in 2/3 of the Pu–Pu pairs at 5.42 Å and 2/3 at 6.48 Å", "energy_meV_per_magnetic_atom": 6.3}]}, "structure": {"cell": {"a": 5.417, "c": 11.345}, "sites": [["Ba", "2b", 0, 0, 0], ["Pu", "2c", "1/3", "2/3", 0.25], ["Ti", "2d", "2/3", "1/3", 0.25], ["O", "12i", 0.0117, 0.3897, 0.6529]], "relaxed_in": "r²SCAN", "starting_structure": "a calculated one from the Alexandria database"}, "ground_state": {"method": "r²SCAN", "program": "dft", "energy_above_hull_meV_per_atom": 79}, "notes_on_the_results": {"notes": ["By their coarse meshes of k-points, the list's energies can be several meV off.", "The magnetic order is undecided, since the lowest states are too close to rank with confidence. One of them has opposed spins and no net moment, and the values are for another.", "This is the lowest state found from seven collinear starts. The list's distances and energies, per Pu, are from rougher runs with fewer k-points, on the structure relaxed from parallel spins. The gap depends on the order: in r²SCAN and on the same k-points, another state, with opposed spins and no net moment, has a gap that is 0.08 eV wider. The list leaves out further states, from +6.3 up."]}}